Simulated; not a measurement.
{"formula": "YScIrO6", "space_group": "P-31c", "property": "relaxed structure and formation energy", "method": {"name": "r²SCAN", "program": "dft", "known_error": "On oxides and halides in our tests, it missed measured formation enthalpies by 0.07 eV per atom and volumes by 1% on average. Its competing phases and elements may have used one too. Put on one zero, their energies agreed within 0.13 meV per atom in nine of ten, but about one magnetic run in fifty ended in another state."}, "notes": ["A learned potential took the relaxation's first steps, and DFT finished it. No distortion of lower symmetry was looked for, except any that an order of spins or orbitals brings, so the crystal may be unstable against one.", "The values with spin–orbit coupling rest on a further run, with no atom moved and the spins started along c. All the others leave it out.", "The hull is built from a list of measured and predicted phases of these elements, in the same method. Most of those were relaxed by a learned potential and then loosely by DFT, which in a few left the potential's cell as it was.", "In our tests the cohesive energies of 22 transition metals missed by 0.4 eV per atom on average, and a compound carries its elements' errors in proportion.", "The formation energy is relative to hcp Y (ferromagnetic in r²SCAN, unlike the real metal; the moments lower that metal by about 40 meV per Y atom), hcp Sc (ferromagnetic in r²SCAN, unlike the real metal; the moments lower that metal by about 40 meV per Sc atom), fcc Ir and O₂ molecules.", "Our list of phases has no other structure of this formula, so none was compared.", "Its gap is called direct or indirect in the zone of the magnetic cell, which is twice as large as the crystal's primitive cell and folds its bands.", "With spin–orbit coupling a gap in r²SCAN is usually too narrow, so it needn't be nearer the real one than the gap without.", "The magnetic orders were compared without spin–orbit coupling, which is strong on Ir, and can change which is lowest.", "r²SCAN can choose the wrong magnetic order, or give one to a crystal that really has none."], "caution": "Some of these results are doubtful; see the notes after them.", "values": {"formation_energy_eV_per_atom": -2.456, "energy_above_hull_meV_per_atom": 29, "cohesive_energy_eV_per_atom": 6.05, "band_gap_eV": 0.56, "gap_is_direct": false, "least_direct_gap_eV": 0.64, "density_g_per_cm3": 6.12, "volume_Å3_per_atom": 12.73, "magnetic_order": "antiferromagnetic", "net_moment_μB_per_formula_unit": 0.0, "formation_energy_with_spin_orbit_eV_per_atom": -2.466, "band_gap_with_spin_orbit_eV": 0.45, "dimensions_of_bonding": 3, "is_polar": false, "nearest_neighbours_Å": {"Ir–O": 1.93, "Sc–O": 2.09, "Y–O": 2.29}, "neighbours": {"Y": "6 O at 2.29 Å [YO₆ octahedron]", "Sc": "6 O at 2.09 Å [ScO₆ octahedron, angles 78 to 96°]", "Ir": "6 O at 1.93 Å [IrO₆ octahedron]", "O": "1 Ir at 1.93 Å, 1 Sc at 2.09 Å and 1 Y at 2.29 Å"}, "shortest_distances_of_other_pairs_Å": {"Sc–Ir": 3.03, "Y–Sc": 3.87, "Y–Ir": 3.87}, "lowest_mixture_of_other_formulas": [{"formula": "Y3IrO7", "space_group": "Cmcm", "share_of_atoms": 0.407, "formation_energy_eV_per_atom": -2.945, "structure_is_from": "Alexandria"}, {"formula": "Sc2O3", "space_group": "Ia-3", "share_of_atoms": 0.278, "formation_energy_eV_per_atom": -3.857, "structure_is_from": "the Materials Project"}, {"formula": "IrO2", "space_group": "P4_2/mnm", "share_of_atoms": 0.222, "formation_energy_eV_per_atom": -0.949, "structure_is_from": "the Materials Project"}, {"formula": "O2", "space_group": "C2/m", "share_of_atoms": 0.093, "formation_energy_eV_per_atom": -0.028, "structure_is_from": "the Materials Project"}], "energy_above_that_mixture_meV_per_atom": 29}, "structure": {"cell": {"a": 5.24, "c": 9.632}, "sites": [["Y", "2b", 0, 0, 0], ["Sc", "2c", "1/3", "2/3", 0.25], ["Ir", "2d", "2/3", "1/3", 0.25], ["O", "12i", 0.0241, 0.3661, 0.638]], "relaxed_in": "r²SCAN", "before_relaxation": {"source": "a calculated one from the Alexandria database", "space_group": "P-31c", "cell": {"a": 5.29, "c": 9.758}, "sites": [["Y", "2b", 0, 0, 0], ["Sc", "2c", "1/3", "2/3", 0.25], ["Ir", "2d", "2/3", "1/3", 0.25], ["O", "12i", 0.0224, 0.3648, 0.6378]]}}, "notes_on_the_results": {"notes": ["Through its 6 O, Y shares corners with 6 Sc and 6 Ir. Through its 6 O, Sc shares edges with 3 Ir, and corners with 6 Y. Through its 6 O, Ir shares edges with 3 Sc, and corners with 6 Y.", "The magnetic order is undecided, since the states that were compared may fill their orbitals differently.", "Its band edges weren't searched for again with spin–orbit coupling, so its gap with that may be too wide.", "Without a U, the gap in r²SCAN of a compound with moments on an open d shell can be several times too narrow."]}, "run_times": {"relaxation_and_ground_state": ["The learned potential PET-MAD, first guess at the structure, which DFT may not use (18 atoms): 21 s on 4 vCPUs (AMD EPYC).", "r²SCAN single point, 5 runs (18 atoms): from 10 s (48 k-points, spin-polarised) to 22 s (108 k-points, spin-polarised, light settings) on 4 vCPUs (AMD EPYC), summing to 71 s.", "r²SCAN single point, 7 runs (spin-polarised): from 10 s (36 atoms, 48 k-points, light settings) to 27 s (36 atoms, 90 k-points) on 16 vCPUs (AMD EPYC), summing to 1.9 min.", "r²SCAN relaxation, 2 runs (spin-polarised): 10 s (18 atoms, 108 k-points, 4 steps) and 32 s (36 atoms, 54 k-points, 5 steps) on 16 vCPUs (AMD EPYC).", "r²SCAN single point with band energies, 4 runs (36 atoms, spin-polarised): from 20 s (24 k-points, bands at 13 k-points) to 82 s (90 k-points, bands at 114 k-points) on 16 vCPUs (AMD EPYC), summing to 3.4 min.", "r²SCAN+SOC single point with band energies (36 atoms, 24 k-points, bands at 13 k-points): 3.6 min on 16 vCPUs (AMD EPYC).", "Together these used 2.7 vCPU-hours."]}}